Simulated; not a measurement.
{"series": "Responses to fields and strains: Hf0.5Zr0.5O2 with 1 Mg on cation sites, 1 anion vacancy and n uncompensated anion vacancies, in a cell of 32 formula units, stress-free", "what_changes": "the number n", "about": "These values are gathered from the members' own records, and the series may have further members that aren't given here. A pair of members is compared in the methods that have both. The methods disagree on it if two put it in opposite orders, each by more than any stated margin, and it's otherwise too close to tell if one is within that margin. Signs are counted likewise. A percentage is null where the mean size is within the margin. Agreement between methods doesn't show that they're right.", "quantities": [{"quantity": "the polar phase's mean static permittivity", "methods_and_checks": ["DFT, for one domain at 0 K, from structures that the learned potential PET-MAD proposed. Each functional has its own relaxations. Against measurements, the static permittivity of stress-free cells in r²SCAN+rVV10 had errors of −31 to +145% (8 values) in HfO2 and its alloys and −11 to +27% (6 values) in ZrO2 and its alloys."], "members": [{"member": "n = 0 (Zr16Hf15MgO63)", "r²SCAN+rVV10": 22.9, "r²SCAN": 23.6, "PBEsol": 24.2, "LDA": 22.8, "HSE06": 22.7}, {"member": "n = 1 (Zr16Hf15MgO62)", "r²SCAN+rVV10": 23.7, "r²SCAN": 24.5, "PBEsol": 25.2, "LDA": 23.5, "HSE06": 23.7}, {"member": "n = 2 (Zr16Hf15MgO61)", "r²SCAN+rVV10": 24.0, "r²SCAN": 24.7, "PBEsol": 25.4, "LDA": 24.1, "HSE06": 23.9}], "agreement": {"margin": 0.2, "all methods": {"on_each_member's_sign": {"agree": 3, "disagree": 0}, "on_each_pair's_order": {"agree": 2, "disagree": 0, "too_close_to_tell": 1}}, "r²SCAN against r²SCAN+rVV10": {"on_each_member's_sign": {"agree": 3, "disagree": 0}, "on_each_pair's_order": {"agree": 2, "disagree": 0, "too_close_to_tell": 1}, "mean_difference": 0.733, "mean_absolute_difference_as_percent_of_the_mean_size": 3.1, "mean_absolute_difference_in_changes_between_members_as_percent_of_their_mean_size": 9.1}, "PBEsol against r²SCAN+rVV10": {"on_each_member's_sign": {"agree": 3, "disagree": 0}, "on_each_pair's_order": {"agree": 2, "disagree": 0, "too_close_to_tell": 1}, "mean_difference": 1.4, "mean_absolute_difference_as_percent_of_the_mean_size": 5.9, "mean_absolute_difference_in_changes_between_members_as_percent_of_their_mean_size": 18.2}, "LDA against r²SCAN+rVV10": {"on_each_member's_sign": {"agree": 3, "disagree": 0}, "on_each_pair's_order": {"agree": 3, "disagree": 0}, "mean_difference": -0.0667, "mean_absolute_difference_as_percent_of_the_mean_size": 0.6, "mean_absolute_difference_in_changes_between_members_as_percent_of_their_mean_size": 27.3}, "HSE06 against r²SCAN+rVV10": {"on_each_member's_sign": {"agree": 3, "disagree": 0}, "on_each_pair's_order": {"agree": 2, "disagree": 0, "too_close_to_tell": 1}, "mean_difference": -0.1, "mean_absolute_difference_as_percent_of_the_mean_size": 0.4, "mean_absolute_difference_in_changes_between_members_as_percent_of_their_mean_size": 18.2}}}, {"quantity": "the polar phase's e33, in C/m²", "methods_and_checks": ["DFT, for one domain at 0 K, from structures that the learned potential PET-MAD proposed. Each functional has its own relaxations. Signs are for an axis along the polarisation, as counted from the fluorite structure. This quantity wasn't checked against measurements in HfO2 or ZrO2."], "members": [{"member": "n = 0 (Zr16Hf15MgO63)", "r²SCAN+rVV10": -1.34, "r²SCAN": -1.21, "PBEsol": -1.27, "LDA": -1.44, "HSE06": -1.19}, {"member": "n = 1 (Zr16Hf15MgO62)", "r²SCAN+rVV10": -1.23, "r²SCAN": -1.04, "PBEsol": -1.14, "LDA": -1.4, "HSE06": -0.93}, {"member": "n = 2 (Zr16Hf15MgO61)", "r²SCAN+rVV10": -1.35, "r²SCAN": -1.14, "PBEsol": -1.27, "LDA": -1.54, "HSE06": -1.02}], "agreement": {"margin": 0.015, "all methods": {"on_each_member's_sign": {"agree": 3, "disagree": 0}, "on_each_pair's_order": {"agree": 2, "disagree": 1}}, "r²SCAN against r²SCAN+rVV10": {"on_each_member's_sign": {"agree": 3, "disagree": 0}, "on_each_pair's_order": {"agree": 2, "disagree": 0, "too_close_to_tell": 1}, "mean_difference": 0.177, "mean_absolute_difference_as_percent_of_the_mean_size": 13.5, "mean_absolute_difference_in_changes_between_members_as_percent_of_their_mean_size": 66.7}, "PBEsol against r²SCAN+rVV10": {"on_each_member's_sign": {"agree": 3, "disagree": 0}, "on_each_pair's_order": {"agree": 2, "disagree": 0, "too_close_to_tell": 1}, "mean_difference": 0.08, "mean_absolute_difference_as_percent_of_the_mean_size": 6.1, "mean_absolute_difference_in_changes_between_members_as_percent_of_their_mean_size": 16.7}, "LDA against r²SCAN+rVV10": {"on_each_member's_sign": {"agree": 3, "disagree": 0}, "on_each_pair's_order": {"agree": 2, "disagree": 0, "too_close_to_tell": 1}, "mean_difference": -0.153, "mean_absolute_difference_as_percent_of_the_mean_size": 11.7, "mean_absolute_difference_in_changes_between_members_as_percent_of_their_mean_size": 75.0}, "HSE06 against r²SCAN+rVV10": {"on_each_member's_sign": {"agree": 3, "disagree": 0}, "on_each_pair's_order": {"agree": 2, "disagree": 0, "too_close_to_tell": 1}, "mean_difference": 0.26, "mean_absolute_difference_as_percent_of_the_mean_size": 19.9, "mean_absolute_difference_in_changes_between_members_as_percent_of_their_mean_size": 150.0}}}, {"quantity": "the polar phase's d33 with its plane clamped, in pm/V", "methods_and_checks": ["DFT, for one domain at 0 K, from structures that the learned potential PET-MAD proposed. Each functional has its own relaxations. Signs are for an axis along the polarisation, as counted from the fluorite structure. This quantity wasn't checked against measurements in HfO2 or ZrO2."], "members": [{"member": "n = 0 (Zr16Hf15MgO63)", "r²SCAN+rVV10": -3.45, "r²SCAN": -3.11, "PBEsol": -3.4, "LDA": -3.73, "HSE06": -3.0}, {"member": "n = 1 (Zr16Hf15MgO62)", "r²SCAN+rVV10": -3.24, "r²SCAN": -2.72, "PBEsol": -3.14, "LDA": -3.71, "HSE06": -2.33}, {"member": "n = 2 (Zr16Hf15MgO61)", "r²SCAN+rVV10": -3.64, "r²SCAN": -3.07, "PBEsol": -3.57, "LDA": -4.17, "HSE06": -2.64}], "agreement": {"margin": 0.05, "all methods": {"on_each_member's_sign": {"agree": 3, "disagree": 0}, "on_each_pair's_order": {"agree": 1, "disagree": 1, "too_close_to_tell": 1}}, "r²SCAN against r²SCAN+rVV10": {"on_each_member's_sign": {"agree": 3, "disagree": 0}, "on_each_pair's_order": {"agree": 2, "disagree": 0, "too_close_to_tell": 1}, "mean_difference": 0.477, "mean_absolute_difference_as_percent_of_the_mean_size": 13.8, "mean_absolute_difference_in_changes_between_members_as_percent_of_their_mean_size": 57.5}, "PBEsol against r²SCAN+rVV10": {"on_each_member's_sign": {"agree": 3, "disagree": 0}, "on_each_pair's_order": {"agree": 3, "disagree": 0}, "mean_difference": 0.0733, "mean_absolute_difference_as_percent_of_the_mean_size": 2.1, "mean_absolute_difference_in_changes_between_members_as_percent_of_their_mean_size": 12.5}, "LDA against r²SCAN+rVV10": {"on_each_member's_sign": {"agree": 3, "disagree": 0}, "on_each_pair's_order": {"agree": 2, "disagree": 0, "too_close_to_tell": 1}, "mean_difference": -0.427, "mean_absolute_difference_as_percent_of_the_mean_size": 12.4}, "HSE06 against r²SCAN+rVV10": {"on_each_member's_sign": {"agree": 3, "disagree": 0}, "on_each_pair's_order": {"agree": 2, "disagree": 1}, "mean_difference": 0.787, "mean_absolute_difference_as_percent_of_the_mean_size": 22.8, "mean_absolute_difference_in_changes_between_members_as_percent_of_their_mean_size": 137.5}}}, {"quantity": "the tetragonal phase's mean static permittivity", "methods_and_checks": ["DFT, for one domain at 0 K, from structures that the learned potential PET-MAD proposed. Each functional has its own relaxations. Against measurements, the static permittivity of stress-free cells in r²SCAN+rVV10 had errors of −31 to +145% (8 values) in HfO2 and its alloys and −11 to +27% (6 values) in ZrO2 and its alloys."], "members": [{"member": "n = 0 (Zr16Hf15MgO63)", "note": "Its own record lists a doubt. In r²SCAN+rVV10 the tetragonal cell would deform if it were wholly free, so its permittivity is only that of a held cell. The other methods weren't tested for that.", "PBEsol": 68.9, "LDA": 45.2, "HSE06": 66.4}, {"member": "n = 1 (Zr16Hf15MgO62)", "note": "Its own record lists a doubt. In r²SCAN+rVV10 the tetragonal cell would deform if it were wholly free, so its permittivity is only that of a held cell. The other methods weren't tested for that. The tetragonal phase's ions don't respond linearly to fields of ±1 MV/cm in r²SCAN+rVV10, so its linear values may hold only for much smaller ones. The tetragonal phase's atoms moved further after its cell was relaxed, which leaves a stress of 0.3 GPa in r²SCAN+rVV10.", "LDA": 47.0}, {"member": "n = 2 (Zr16Hf15MgO61)", "note": "In every method the tetragonal cell has distorted with the cell's own period, and only 41 to 52% of the Hf and Zr that could have eight bonds keep them. That can halve its permittivity. In r²SCAN+rVV10 the tetragonal cell would deform if it were wholly free, so its permittivity is only that of a held cell. The other methods weren't tested for that.", "PBEsol": 34.0, "LDA": 31.9, "HSE06": 34.8}]}, {"quantity": "the monoclinic phase's mean static permittivity", "methods_and_checks": ["DFT, for one domain at 0 K, from structures that the learned potential PET-MAD proposed. Each functional has its own relaxations. Against measurements, the static permittivity of stress-free cells in r²SCAN+rVV10 had errors of −31 to +145% (8 values) in HfO2 and its alloys and −11 to +27% (6 values) in ZrO2 and its alloys."], "members": [{"member": "n = 0 (Zr16Hf15MgO63)", "r²SCAN+rVV10": 18.2, "r²SCAN": 18.6, "PBEsol": 19.1, "LDA": 18.1, "HSE06": 17.9}, {"member": "n = 1 (Zr16Hf15MgO62)", "r²SCAN+rVV10": 18.3, "r²SCAN": 18.6, "PBEsol": 19.2, "LDA": 18.3, "HSE06": 17.9}, {"member": "n = 2 (Zr16Hf15MgO61)", "note": "Its own record lists a doubt. In LDA the monoclinic phase's gap is under 0.6 eV, where a functional's error in the gap can weigh heavily on the responses.", "r²SCAN+rVV10": 18.6, "r²SCAN": 19.0, "PBEsol": 19.9, "LDA": 19.1, "HSE06": 18.2}], "agreement": {"margin": 0.2, "all methods": {"on_each_member's_sign": {"agree": 3, "disagree": 0}, "on_each_pair's_order": {"agree": 2, "disagree": 0, "too_close_to_tell": 1}}, "r²SCAN against r²SCAN+rVV10": {"on_each_member's_sign": {"agree": 3, "disagree": 0}, "on_each_pair's_order": {"agree": 2, "disagree": 0, "too_close_to_tell": 1}, "mean_difference": 0.367, "mean_absolute_difference_as_percent_of_the_mean_size": 2.0, "mean_absolute_difference_in_changes_between_members_as_percent_of_their_mean_size": 25.0}, "PBEsol against r²SCAN+rVV10": {"on_each_member's_sign": {"agree": 3, "disagree": 0}, "on_each_pair's_order": {"agree": 2, "disagree": 0, "too_close_to_tell": 1}, "mean_difference": 1.03, "mean_absolute_difference_as_percent_of_the_mean_size": 5.6, "mean_absolute_difference_in_changes_between_members_as_percent_of_their_mean_size": 100.0}, "LDA against r²SCAN+rVV10": {"on_each_member's_sign": {"agree": 3, "disagree": 0}, "on_each_pair's_order": {"agree": 2, "disagree": 0, "too_close_to_tell": 1}, "mean_difference": 0.133, "mean_absolute_difference_as_percent_of_the_mean_size": 1.1, "mean_absolute_difference_in_changes_between_members_as_percent_of_their_mean_size": 150.0}, "HSE06 against r²SCAN+rVV10": {"on_each_member's_sign": {"agree": 3, "disagree": 0}, "on_each_pair's_order": {"agree": 2, "disagree": 0, "too_close_to_tell": 1}, "mean_difference": -0.367, "mean_absolute_difference_as_percent_of_the_mean_size": 2.0, "mean_absolute_difference_in_changes_between_members_as_percent_of_their_mean_size": 25.0}}}]}